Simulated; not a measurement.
{"formula": "Sr2ScRhO6", "space_group": "Fm-3m", "property": "electric field gradients and quadrupole couplings", "method": {"name": "r²SCAN", "program": "dft", "known_error": "In our tests on 74 crystals, none a known magnet or with a U, 83 quadrupole couplings lay typically 10% from the measured ones, but small ones can be far off, and in four salts with nearly degenerate d orbitals Fe's Mössbauer splittings were mostly 1.6 to 3 times too large."}, "notes": ["The gradients are for atoms at rest. Vzz is the tensor's principal value of largest size. A coupling is the size of eQVzz/h, for the isotope's tabulated quadrupole moment Q (Stone, IAEA, INDC(NDS)-0833, 2021).", "The gradients are those of the magnetic state, whose order, uneven filling of the orbitals or slight distortion can give a site a gradient or an asymmetry that the structure's symmetry forbids. Where it makes a site's atoms differ, the largest is given. An NQR line leaves out the hyperfine field of that order, which would split it.", "The remaining notes are on the crystal's structure and ground state.", "Without a U, r²SCAN can turn an insulating oxide or halide with moments into a metal.", "r²SCAN can give a metal moments that are too large, or that the real one lacks, and can choose the wrong order."], "caution": "The crystal's structure or ground state is in some doubt; see the notes after the results.", "values": {"sites": {"Sr": {"Vzz_1e21_V_per_m2": 0.0}, "Sc": {"Vzz_1e21_V_per_m2": 0.0}, "Rh": {"Vzz_1e21_V_per_m2": 0.0}, "O": {"Vzz_1e21_V_per_m2": 6.97, "asymmetry": 0.0, "Vzz_axis": "along ⟨100⟩ (along its bonds to Rh and Sc)", "isotope": "17O", "quadrupole_coupling_size_MHz": 4.32, "highest_NQR_line_MHz": 1.3}}}, "structure": {"cell": {"a": 7.968}, "sites": [["Sr", "8c", 0.25, 0.25, 0.25], ["Sc", "4a", 0, 0, 0], ["Rh", "4b", 0.5, 0.5, 0.5], ["O", "24e", 0.2571, 0, 0]], "relaxed_in": "r²SCAN", "starting_structure": "a calculated one from the Alexandria database"}, "ground_state": {"method": "r²SCAN", "program": "dft", "energy_above_hull_meV_per_atom": 0, "magnetic_order": "ferromagnetic"}, "notes_on_the_results": {"notes": ["Among the atoms of O, Vzz lies along 3 different directions.", "By Löwdin's projections, O's p orbital along the axis of Vzz holds 1.52 electrons, and the two across it 1.71 each on average. These counts move charge from anions to cations, so they compare only between sites with like neighbours, and to about 0.03 electron. In our tests an imbalance of under 0.2 electron followed the gradient poorly.", "The remaining notes are on the crystal's structure and ground state.", "The Rh ions lie on a symmetry axis and, by a rough count from the net moment, may have their d level partly filled. Uniform strains that split it led to no clearly lower state, but no run started from a Jahn–Teller distortion that alternates from ion to ion. So r²SCAN could have missed a gap that needs such a distortion, or an order of the orbitals or charges.", "The ground state leaves out spin–orbit coupling, which is strong on Rh, and can change or remove the moments, and with them the order and any gap."]}, "run_times": {"this_property": ["r²SCAN single point with electric field gradients, 2 runs (10 atoms, spin-polarised): 14 s (12×12×12 k-mesh) and 20 s (15×15×15 k-mesh) on 16 vCPUs (AMD EPYC).", "r²SCAN single point (10 atoms, 1,024 k-points, spin-polarised): 15 s on 4 vCPUs (AMD EPYC).", "Together these used 10 vCPU-minutes."]}}